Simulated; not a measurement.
{"formula": "C8H24N4O20P4", "space_group": "P-1", "property": "orbital make-up of the electronic states", "method": {"name": "r²SCAN+rVV10, with Löwdin's projections of the states", "program": "our DFT code", "known_error": "In our tests on 61 crystals, our DFT code and VASP agreed within 0.05 eV on a centre and 1 point on a share nine times in ten, but another choice of orbitals often changes a share by 10 to 60% of itself, and typically moves a centre by 0.1 eV, or by 0.3 for an early metal's d and 0.7 for a metal's p."}, "notes": ["Our DFT code projects the states on free atoms' orbitals, made orthogonal by Löwdin's method, and our own script averages over energy, so counts and shares are approximate.", "A shell's centre is the mean energy of the middle 80% of its filled states, over all its element's atoms, and its marks are the means around their 10% and 90% points. Its count includes its share of the bonds, so a formally empty shell has one too.", "Energies are from the valence-band top, and states are counted down to −12 eV. A shell may have gaps between its marks, so its centre is a mean and needn't be a level. Weight in a distant band can pull a mark far out, and the centre too.", "The shares of the highest filled and the lowest empty state are means over any states that are degenerate with them. Those within 0.3 eV can differ, since a flatter band nearby can outweigh that state.", "The rest of the states lies in shells that aren't named, such as most elements' outer s, or in no orbital, as between the atoms.", "The remaining notes are on the crystal's structure and ground state.", "In a crystal of molecules, the gap in r²SCAN+rVV10 was typically 35 to 45% narrower than by G₀W₀ in our tests."], "caution": "Some of these results are doubtful; see the notes after them.", "structure": {"cell": {"a": 7.887, "b": 8.287, "c": 9.65, "alpha": 111.17, "beta": 106.23, "gamma": 98.68}, "sites": [["C", "2i", 0.1517, 0.3213, 0.0024], ["C", "2i", 0.2134, 0.2185, 0.8707], ["C", "2i", 0.305, 0.9974, 0.2304], ["C", "2i", 0.323, 0.1838, 0.3482], ["H", "2i", 0.0209, 0.3446, 0.9513], ["H", "2i", 0.1315, 0.0042, 0.6781], ["H", "2i", 0.1291, 0.2411, 0.0669], ["H", "2i", 0.1905, 0.213, 0.3192], ["H", "2i", 0.24, 0.8545, 0.0073], ["H", "2i", 0.2609, 0.554, 0.213], ["H", "2i", 0.2999, 0.0878, 0.5178], ["H", "2i", 0.2972, 0.5787, 0.0557], ["H", "2i", 0.3743, 0.3169, 0.5894], ["H", "2i", 0.4195, 0.4744, 0.1495], ["H", "2i", 0.4242, 0.2849, 0.3429], ["H", "2i", 0.5137, 0.1912, 0.5501], ["P", "2i", 0.1378, 0.7065, 0.4818], ["P", "2i", 0.213, 0.565, 0.7296], ["O", "2i", 0.0763, 0.3625, 0.6294], ["O", "2i", 0.0879, 0.0663, 0.7683], ["O", "2i", 0.1227, 0.6707, 0.6323], ["O", "2i", 0.1916, 0.9067, 0.5411], ["O", "2i", 0.1962, 0.6451, 0.8888], ["O", "2i", 0.2455, 0.5988, 0.4031], ["O", "2i", 0.2543, 0.9817, 0.0829], ["O", "2i", 0.3333, 0.8769, 0.2694], ["O", "2i", 0.3602, 0.2741, 0.8624], ["O", "2i", 0.3941, 0.5501, 0.7166], ["N", "2i", 0.2908, 0.4942, 0.1115], ["N", "2i", 0.3799, 0.1947, 0.5113]], "relaxed_in": "r²SCAN+rVV10", "starting_structure": "a measured one from the Crystallography Open Database"}, "values": {"filled_shells": {"C 2p": {"electrons_per_atom": 2.3, "centre_eV": -5.13, "lower_mark_eV": -8.1, "upper_mark_eV": -2.4}, "H 1s": {"electrons_per_atom": 0.5, "centre_eV": -6.0, "lower_mark_eV": -8.7, "upper_mark_eV": -3.0}, "P 3p": {"electrons_per_atom": 1.2, "centre_eV": -5.67, "lower_mark_eV": -10.1, "upper_mark_eV": -1.9}, "O 2p": {"electrons_per_atom": 4.9, "centre_eV": -2.99, "lower_mark_eV": -7.4, "upper_mark_eV": -0.6}, "N 2p": {"electrons_per_atom": 3.9, "centre_eV": -6.63, "lower_mark_eV": -8.3, "upper_mark_eV": -3.5}}, "shares_within_0.3_eV_of_the_valence_band_top_percent": {"O 2p": 87, "C 2p": 9, "H 1s": 1, "the rest": 2}, "shares_within_0.3_eV_of_the_conduction_band_bottom_percent": {"C 2p": 48, "O 2p": 32, "H 1s": 12, "the rest": 8}, "shares_of_the_highest_filled_state_percent": {"O 2p": 87, "C 2p": 9, "H 1s": 1, "the rest": 2}, "shares_of_the_lowest_empty_state_percent": {"C 2p": 43, "O 2p": 29, "H 1s": 15, "N 2p": 1, "the rest": 12}}, "ground_state": {"method": "r²SCAN+rVV10", "program": "our DFT code", "energy_above_hull_meV_per_atom": 91, "magnetic_order": "none"}, "notes_on_the_results": {"notes": ["What a shell has below the lowest energy that is counted, as in the 2s bands of N, O and F, is left out, so its count can be short. That limit may run through a band here, so the marks and centres of P 3p may depend on it."]}, "run_times": {"this_property": ["Our DFT code, r²SCAN+rVV10 single point with density of states (60 atoms, 48 k-points, 448-point k-mesh for the density of states): 4.9 min on 16 vCPUs (Intel Xeon)."]}}